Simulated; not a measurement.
{"formula": "C16H14BrNO2", "space_group": "P2_1", "property": "band gap", "method": {"name": "HSE06, without phonons or spin–orbit coupling, but for the values that name the coupling", "program": "dft", "known_error": "In our tests on crystals of molecules or rare-gas atoms, HSE06's gap was 2 to 4.6 eV narrower than our G₀W₀'s and 3.8 narrower than one measured band gap, though 0.3 above one edge of absorption."}, "notes": ["Coordinates of k are in the reciprocal axes of the conventional cell."], "structure": {"cell": {"a": 5.828, "b": 7.818, "c": 15.198, "beta": 97.24}, "sites": [["C", "2a", -0.0018, 0, 0.2282], ["C", "2a", 0.0344, 0.2746, 0.4209], ["C", "2a", 0.0816, 0.6129, 0.3848], ["C", "2a", 0.0839, 0.799, 0.3635], ["C", "2a", 0.0856, 0.6757, 0.1368], ["C", "2a", 0.111, 0.1083, 0.1625], ["C", "2a", 0.1494, 0.8757, 0.6155], ["C", "2a", 0.1539, 0.5522, 0.0796], ["C", "2a", 0.1614, 0.8631, 0.2734], ["C", "2a", 0.2342, 0.7295, 0.2109], ["C", "2a", 0.2515, 0.3491, 0.4384], ["C", "2a", 0.2774, 0.5213, 0.4191], ["C", "2a", 0.3591, 0.9431, 0.3357], ["C", "2a", 0.3737, 0.482, 0.0971], ["C", "2a", 0.4521, 0.654, 0.2274], ["C", "2a", 0.477, 0.0298, 0.8287], ["H", "2a", -0.0151, 0.1957, 0.1273], ["H", "2a", 0.0068, 0.1414, 0.4359], ["H", "2a", 0.0602, 0.5817, 0.7208], ["H", "2a", 0.0376, 0.513, 0.022], ["H", "2a", 0.0853, 0.2308, 0.8784], ["H", "2a", 0.0774, 0.3584, 0.6228], ["H", "2a", 0.1581, 0.4368, 0.8036], ["H", "2a", 0.1836, 0.0297, 0.1134], ["H", "2a", 0.2521, 0.1847, 0.1964], ["H", "2a", 0.3206, 0.8208, 0.6318], ["H", "2a", 0.3068, 0.973, 0.8146], ["H", "2a", 0.3995, 0.2748, 0.4667], ["H", "2a", 0.4453, 0.5823, 0.4309], ["H", "2a", 0.4274, 0.1888, 0.7152], ["O", "2a", 0.2827, 0.8891, 0.4122], ["O", "2a", 0.4722, 0.5277, 0.6695], ["N", "2a", 0.1281, 0.0419, 0.6319], ["Br", "2a", 0.4766, 0.3203, 0.0174]], "relaxed_in": "r²SCAN+rVV10", "starting_structure": "a measured one from the Crystallography Open Database"}, "values": {"band_gap_eV": 4.67, "gap_type": "indirect", "valence_top_at": "zone-boundary point k = (0.5, 0.5, 0)", "conduction_bottom_at": "zone-boundary point k = (0, 0, 0.5)", "least_direct_gap_eV": 4.73, "least_direct_gap_at": "Γ", "band_gap_with_spin_orbit_eV": 4.67}, "ground_state": {"method": "r²SCAN+rVV10", "program": "dft", "energy_above_hull_meV_per_atom": 251, "band_gap_eV": 3.85, "magnetic_order": "none"}, "notes_on_the_results": {"notes": ["Spin–orbit coupling doesn't change the gap in r²SCAN on this structure, and so is taken not to change HSE06's.", "The remaining notes are on the crystal's structure and ground state.", "Its volume ends 7% smaller than in the measured structure from which it began. The calculation leaves out thermal and zero-point expansion."]}, "run_times": {"this_property": ["HSE06 single point with band energies (68 atoms, 18 k-points, bands at 7 k-points): 81 s on 32 vCPUs (Intel Xeon).", "r²SCAN single point, 2 runs (68 atoms): 9 s (16 k-points) and 67 s (60 k-points) on 16 vCPUs.", "r²SCAN single point with band energies, 2 runs (68 atoms, 16 k-points): 18 s (bands at 26 k-points) and 31 s (bands at 52 k-points) on 16 vCPUs (AMD EPYC).", "r²SCAN+SOC single point with band energies (68 atoms, 16 k-points, with a search for the band edges over many further k-points): 5.7 min on 16 vCPUs (Intel Xeon).", "Together these used 2.8 vCPU-hours.", "Of these, the runs added for a study of the band edges with spin–orbit coupling (methods run: r²SCAN, r²SCAN+SOC) used 2.1 vCPU-hours.", "A calculation may also rest on runs that weren't added for it."]}}